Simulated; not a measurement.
{"formula": "Mo3Al2C", "space_group": "P4_132", "property": "dilute substitutional solute", "of": {"solute": "Cr"}, "method": {"name": "r²SCAN supercell, relaxed in a fixed cell and corrected for its strain", "program": "dft", "known_error": "In pure non-magnetic metals, plain r²SCAN missed 22 measured heats of solution by 0.13 eV on average and up to 0.5, 32 changes of volume by 0.6 Å³ and up to 3.8, with transition metals' the worst, and 18 bindings with a vacancy by 0.07 eV and up to 0.2, and all three heats at saturation were 0.3 to 0.7 eV too high; no compound was checked."}, "notes": ["One atom of Cr took the place of one of Mo or Al or C in a supercell of 48 atoms that repeats every 9.7 Å, and the atoms were relaxed in the fixed cell. Each of three unlike sites was calculated."], "structure": {"cell": {"a": 6.853}, "sites": [["Mo", "12d", 0.125, 0.2015, 0.4515], ["Al", "8c", 0.0668, 0.0668, 0.0668], ["C", "4a", 0.375, 0.375, 0.375]], "relaxed_in": "r²SCAN", "starting_structure": "a calculated one from the Materials Project"}, "values": {"replaces": "Mo", "heat_of_solution_from_its_element_eV": -0.07, "chemical_potential_of_the_replaced_atom_for_that_heat_from_its_element_eV": -0.2, "heat_of_solution_at_saturation_eV": -0.04, "change_of_volume_Å3_per_solute_atom": -2.5, "solute_moment_μB": 2.2}, "ground_state": {"method": "r²SCAN", "program": "dft", "energy_above_hull_meV_per_atom": 61, "magnetic_order": "none"}, "notes_on_the_results": {"notes": ["Its heat of solution on Mo is −0.07 eV, counted from antiferromagnetic bcc Cr (space group Im-3m), so dissolving it gives off heat. By these energies the host lies above a mixture of other phases, and so can't grow in equilibrium. The conditions that those would set stand in for its growth, with a chemical potential, counted from the element at 0 K, of −0.20 eV for Mo. The heat would be 0.08 eV on Al and 3.08 eV on C. At saturation the heat on Mo is −0.04 eV, with chemical potentials, counted from the elements at 0 K, of −0.03 eV for Cr and −0.20 eV for Mo, in equilibrium with solid Mo₃Al from the Materials Project, solid Mo₃Al₈ from the Materials Project and solid Cr₄Al from Alexandria. That heat depends on how stable solid Cr₄Al really is, for which only a predicted structure was used. With little or no cost even then, it may dissolve far beyond the dilute limit, or form a compound that isn't listed. The host lies 61 meV per atom above its competing phases of other formulas, and is taken as level with them for the chemical potentials, which is a convention: setting them by the host and some of those phases could move a heat by many times that much. r²SCAN puts the magnetic metal Cr too low in energy beside many of its compounds, so a heat that is counted from it may be some tenths of an eV too high, above all where the solute loses its moment.", "With the Cr on Mo, relaxing moves the nearest atoms: 2 C by 0.07 Å inwards. The Cr stays on the site, and as nearest neighbours has 2 C at 2.08 Å. By the cell's stress and the host's bulk modulus, each atom of Cr would shrink the crystal by 2.5 Å³, or 18% of a mean atom's volume. The solute is set against the supercell relaxed without it, which lies 0.06 eV under the undistorted crystal. The Cr has a moment of 2.17 μB. A real solute's may fluctuate or be screened, which this calculation can't show, and its size and heat depend on it. The cell has a net moment of 2.51 μB, along the solute's.", "On Al the Cr would change the volume by −0.4 Å³, has a moment of 2.65 μB, and has 3 Al at 2.50 Å and 9 Mo at 2.84 to 2.98 Å. On C it would change the volume by +14.2 Å³, has next to no moment, and has 6 Mo at 2.35 Å.", "No site between the atoms was calculated. Each cell was relaxed again after the Cr had been pushed 0.3 Å off its place, so that no symmetry could hold it. That gained no more than 0.02 eV. A lower form may still have been missed. Zero-point motion and the entropy of vibrations are left out."]}, "run_times": {"this_property": ["Choice of a supercell: 2 s on 16 vCPUs (AMD EPYC).", "r²SCAN single point (24 atoms, 432 k-points): 35 s on 4 vCPUs (Intel Xeon 6975P-C).", "r²SCAN single point, 10 runs: from 13 s (24 atoms, 432 k-points) to 3.4 min (48 atoms, 6×6×6 k-mesh, spin-polarised) on 16 vCPUs (AMD EPYC), summing to 10 min.", "r²SCAN relaxation in a fixed cell, 13 runs (48 atoms, 3×3×3 k-mesh): from 18 s (5 steps) to 1.7 min (spin-polarised, 9 steps) on 16 vCPUs (AMD EPYC), summing to 11 min.", "Together these used 5.8 vCPU-hours.", "Its runs, timed or not, include those on the perfect crystal, but not any shared ones behind its elements' energies and its competing phases."]}}